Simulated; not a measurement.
{"formula": "Rb2Na4P6O18·6H2O", "space_group": "P-1", "property": "effective masses", "method": {"name": "r²SCAN without spin–orbit coupling or phonons, as the bare bands' conductivity masses, averaged over each edge's carriers at 300 K", "program": "The DFT code and BoltzTraP2 26.3.1", "known_error": "We have no test on bands as narrow as its holes', whose masses depend strongly on the functional, and whose real carriers often hop as small polarons, while in our tests the electrons' masses of 12 semiconductors were 8% off HSE06's."}, "notes": ["A carrier's mass is the harmonic mean over directions.", "The distance to the next band is the least at one k-point, among the states within 0.1 eV of the edge.", "A density-of-states mass gives the effective density of states at 300 K, and can lie under the conductivity mass where a band isn't parabolic.", "Values are capped at 50 mₑ. A heavier mass is only rough, and the interpolation's noise can make it far too light.", "Coordinates of k are in the reciprocal axes of the conventional cell.", "The remaining notes are on the crystal's structure and ground state.", "The gap in r²SCAN is typically 20 to 30% too narrow, by our tests."], "caution": "Some of these results are doubtful; see the notes after them.", "values": {"electron_mass_mₑ": 0.53, "electron_masses_by_direction_mₑ": {"at 14° from the normal to the ac plane": 0.51, "at 12° from [10−1]": 0.52, "at 26° from [101]": 0.56}, "electron_density_of_states_mass_mₑ": 0.52, "effective_density_of_conduction_states_at_300_K_per_cm3": 9.5e+18, "conduction_bottom_at": "Γ", "distance_to_the_next_conduction_band_eV": 1.82, "hole_mass_mₑ": 34, "hole_masses_by_direction_mₑ": {"at 4° from a": 17, "at 5° from the normal to the ac plane": 44, "at 4° from c": "over 50"}, "hole_density_of_states_mass_mₑ": 19, "effective_density_of_valence_states_at_300_K_per_cm3": 2.1e+21, "valence_top_at": "near k = (−0.44, 0.06, 0.42)", "distance_to_the_next_valence_band_eV": 0.0}, "structure": {"cell": {"a": 7.542, "b": 8.612, "c": 9.719, "alpha": 66.01, "beta": 85.41, "gamma": 78.2}, "sites": [["Rb", "2i", 0.2523, 0.1475, 0.3828], ["Na", "2i", 0.1451, 0.471, 0.8582], ["Na", "2i", 0.4668, 0.2266, 0.7102], ["H", "2i", 0.1122, 0.3798, 0.6033], ["H", "2i", 0.1699, 0.5594, 0.5364], ["H", "2i", 0.2907, 0.0998, 0.0319], ["H", "2i", 0.3273, 0.7449, 0.5848], ["H", "2i", 0.4387, 0.2085, -0.0049], ["H", "2i", 0.5003, 0.3908, 0.3869], ["P", "2i", 0.0767, 0.8619, 0.2397], ["P", "2i", 0.2432, 0.8725, 0.7989], ["P", "2i", 0.2596, 0.6145, 0.1172], ["O", "2i", 0.022, 0.7701, 0.3993], ["O", "2i", 0.0853, 0.7344, 0.1543], ["O", "2i", 0.09, 0.9952, 0.8535], ["O", "2i", 0.1565, 0.7735, 0.7368], ["O", "2i", 0.1839, 0.4813, 0.0926], ["O", "2i", 0.1943, 0.4458, 0.6189], ["O", "2i", 0.2427, 0.9389, 0.2088], ["O", "2i", 0.334, 0.7456, 0.9614], ["O", "2i", 0.3363, 0.1945, 0.9503], ["O", "2i", 0.3821, 0.972, 0.7096], ["O", "2i", 0.406, 0.5659, 0.2289], ["O", "2i", 0.4381, 0.7162, 0.5347]], "relaxed_in": "r²SCAN", "starting_structure": "a calculated one from the Materials Project"}, "ground_state": {"method": "r²SCAN", "program": "dft", "energy_above_hull_meV_per_atom": 34, "magnetic_order": "none"}, "notes_on_the_results": {"notes": ["Holes, whose edge lies at a point near k = (−0.44, 0.06, 0.42): 17.0 mₑ at 4° from a, 44.3 at 5° from the normal to the ac plane and 170 at 4° from c, with a harmonic mean of 34.3. Their density-of-states mass, with all bands and valleys, is 19.2 mₑ. At the edge's own wavevector, the next band lies 0.02 eV lower. Among the states within 0.1 eV of the edge, that vertical distance falls to zero.", "A check of the slopes at some points suggests that the interpolation makes the holes about 11% too heavy."]}, "run_times": {"this_property": ["r²SCAN single point with band energies, 6 runs (48 atoms, 18 k-points): from 8 s (bands at 1 k-point) to 57 s (bands at 320 k-points) on 16 vCPUs (AMD EPYC), summing to 3.9 min.", "BoltzTraP2, band interpolation and Boltzmann transport (48 atoms, 11 bands, 425 irreducible k-points): 5 s on 4 vCPUs (AMD EPYC).", "Together these used 62 vCPU-minutes."]}}